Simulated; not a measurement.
{"step": "CNH* → CN* + H*", "face": "tetragonal WSi₂(112)", "about": "Part of a network of reactions for the thermal atomic layer deposition of WSi2 on itself. The slab was cut from the crystal at rev-vdW-DF2's lattice (a = 3.226, c = 7.858 Å), and is 8.4 Å thick, with its lowest 57% of atoms held and Si outermost. In rev-vdW-DF2 it had the lowest surface energy of 19 endings of 9 low-index faces that aren't polar, each in its smallest cell, at chemical potentials midway between those of the film's equilibria with its two neighbouring solids. In rev-vdW-DF2's tests of this slab with Cl, CO and an adatom, a finer k-mesh than the energies' moved an energy of adsorption by up to 0.005 eV (0.3%), a wider cell (where the site was the same) by 0.04 eV (2.4%), and more held layers by 0.09 eV (5.5%), where the percentages are of those energies' mean size. Its outer atoms shift off their symmetric places, in patterns that lie within 0.02 eV a cell of one another. The film is taken to be this form of the crystal, though it may grow in another, or be amorphous.", "method": "Plane-wave PAW DFT in our DFT code. rev-vdW-DF2 made the structures and vibrations, from starts that learned potentials proposed, and r²SCAN+rVV10, optB88-vdW and RPBE are single points on those structures. optB88-vdW is close kin to rev-vdW-DF2, so their agreement shows little, and RPBE has no dispersion, so it binds large fragments too weakly. A star marks what is adsorbed. Each fragment is alone in its cell on a clean face, where a film that grows is crowded and rough. Energies are electronic, with no zero-point energy unless they say so. The slab is W24Si60, with its lowest 48 atoms held, in a cell of 1.24 nm² by 25 Å, with a dipole correction. Its k-mesh is 2×2 shifted for structures and 3×3 for energies, which are extrapolated from a Gaussian smearing of 0.2 eV. Each energy had a search for lower electronic states. rev-vdW-DF2's also tested for a magnet, and the other methods have spin only where it found one. Wavenumbers are with the slab held still, so by the reduced mass the stretch of a bond to one of its atoms is too low, by up to about half where that atom is much the lighter. Reactants and products are each at their lowest found, and apart, from runs that aren't among those timed here. Atoms count as bonded within 1.22 times the sum of their covalent radii plus 0.1 Å, and hollows of different stacking aren't told apart.", "search": "The learned potential PET-MAD began 18 scans and 40 guesses with the bonds half made, and refined the lowest, which it also tried at 24 other places. Another learned potential climbed from 32 copies of the lowest tops. DFT tried 3 of the lowest paths, and a lower one may exist. Moves between sites and conformers are taken to be faster than the step. One calculator jumped between all these structures, which is the likely cause of any warning on its trajectory's energy.", "known_errors": ["Against 15 barriers of small molecules on Ru, Rh, Ir and NiAl, derived from measurements (three are those of functionals that match molecular beams, one of them RPBE), the mean absolute error was 0.41 eV (46% of the mean size) in rev-vdW-DF2, 0.50 (55%) in r²SCAN+rVV10, 0.35 (39%) in optB88-vdW and 0.16 (18%) in RPBE. On average rev-vdW-DF2 put the 7 from the gas 0.56 eV (77%) too low, the 5 splittings on the surface 0.29 eV (31%) too low and the 3 recombinations 0.28 eV (22%) too high. In rev-vdW-DF2, 29 differences between them of over 0.2 eV (0.87 on average) were 58% off, and 86% had the right sign. So rev-vdW-DF2 missed our pass mark (0.2 eV and 25%, with differences under 50% off and 85% right in sign). RPBE met it. Trends between faces are barely tested. No measured case had a halogen, a precursor or a large ligand, or was on Mo or a silicide.", "A random 162 steps were searched again on PET-MAD alone, about three times as hard and from another seed. In rev-vdW-DF2 its top was over 0.1 eV lower (about 14% of a typical barrier) in 24, and that much higher in 11. Only 10 of the lower ones were converged saddles that lead to the products, and those were at most 0.5 eV lower.", "As a test of the program alone, VASP made r²SCAN+rVV10 single points on the same structures for 1099 steps of smaller fragments without spin. Its barriers differed from our DFT code's by a mean 0.004 eV (0.6% of their mean size), and by at most 0.03."], "outcome": "The top is a saddle that was converged on DFT's forces, with a negative curvature along its mode. DFT relaxations from its two sides gave the structures before and after it. Those could stop at 0.05 eV/Å, so either may be a shelf and no true minimum.", "top_above_the_reactants_eV": {"rev-vdW-DF2": 1.12, "r²SCAN+rVV10": 1.24, "optB88-vdW": 1.06, "RPBE": 0.8, "range": "0.44 eV, 42% of their mean size (0.18 eV without RPBE)"}, "reaction_energy_eV": {"rev-vdW-DF2": -0.2, "r²SCAN+rVV10": -0.23, "optB88-vdW": -0.35, "RPBE": -0.7, "range": "0.50 eV, 135% of their mean size (0.15 eV without RPBE)", "signs": "agree"}, "rates": {"about": "By transition-state theory, at kT/h over the highest in free energy of the top and the two sides, with no tunnelling, diffusion or count of equivalent paths. Where two fragments meet, a constant is per site, and is to be multiplied by both coverages. The adsorbate's atoms vibrate harmonically on a rigid slab, with imaginary modes and those under 50 cm⁻¹ raised to that, which understates the entropy of what is loosely bound.", "°C": [200, 300, 400], "forward": {"rev-vdW-DF2_zero_point_change_to_the_top_eV": -0.21, "rev-vdW-DF2_prefactor_over_the_top_at_300_°C_per_s": "7.9e+13", "log10_rate_constant_per_s": {"rev-vdW-DF2": [4.0, 5.9, 7.2], "r²SCAN+rVV10": [2.8, 4.9, 6.3], "optB88-vdW": [4.7, 6.4, 7.7], "RPBE": [7.5, 8.7, 9.6], "range": [4.7, 3.8, 3.3], "range_without_RPBE": [1.9, 1.5, 1.4]}}, "backward": {"rev-vdW-DF2_zero_point_change_to_the_top_eV": -0.07, "rev-vdW-DF2_prefactor_over_the_top_at_300_°C_per_s": "1.3e+12", "log10_rate_constant_per_s": {"rev-vdW-DF2": [-1.2, 1.1, 2.8], "r²SCAN+rVV10": [-2.8, -0.2, 1.7], "optB88-vdW": [-2.1, 0.4, 2.1], "RPBE": [-3.2, -0.5, 1.4], "range": [2.0, 1.6, 1.4], "range_without_RPBE": [1.6, 1.3, 1.1]}}}, "in_rev-vdW-DF2": {"apart": {"CNH*": "C to 2 Si and 1 W; N to 1 Si and 1 W", "CN*": "C to 1 Si", "H*": "H to 1 Si"}, "along_the_path": {"before": {"eV_against_the_top_on_the_structures_mesh": -0.54, "parting_N2–H3_Å": 1.03, "bonded": "C to 2 Si"}, "top": {"eV_against_the_top_on_the_structures_mesh": 0.0, "parting_N2–H3_Å": 1.26, "bonded": "C to 1 Si; H to 1 Si"}, "after": {"eV_against_the_top_on_the_structures_mesh": -1.29, "parting_N2–H3_Å": 4.87, "bonded": "C to 1 Si; H to 1 Si"}}, "at_the_top": {"bonds_to_the_slab_Å": {"C1–Si(s)": [1.88], "H3–Si(s)": [1.9]}, "own_bonds_Å": {"C1–N2": 1.19, "N2–H3": 1.26}, "bader_charge_e": -0.72, "bader_charges_e": {"C1": 0.25, "N2": -1.17, "H3": 0.2}, "work_function_eV": {"clean": 4.63, "with_it": 4.83}, "largest_move_of_a_slab_atom_Å": 0.23, "wavenumbers_cm-1": "1022i 97 190 344 381 419 821 1104 1917", "structure_Å": "C1 0.00 0.00 1.61; N2 0.79 -0.59 2.28; H3 1.51 -1.45 1.72; Si(s) -0.81 0.76 0.09; Si(s) 2.14 -2.25 0.12"}}, "doubts": ["Some of these results are doubtful; see the notes after them."], "notes_on_the_results": {"doubts": ["CNH* moves distant atoms of the slab by up to 0.55 Å, so its energy may include a change of the face itself."]}, "run_times": ["a search for a fragment's poses with the learned potential PET-MAD (87 atoms): 173 s on 16 vCPUs (AMD EPYC).", "a search for a step's saddles with the learned potential PET-MAD (87 atoms): 884 s on 16 vCPUs (Intel Xeon).", "rev-vdW-DF2 search for a saddle and its ends in our DFT code, with the learned potential PET-MAD choosing the steps (87 atoms): 2,841 s on 16 vCPUs (Intel Xeon).", "rev-vdW-DF2 relaxation of a slab in our DFT code (84 atoms): 26 s on 16 vCPUs (AMD EPYC).", "rev-vdW-DF2 single point on a slab in our DFT code, with a search for lower electronic states, 3 runs (84 to 87 atoms): 16 to 177 s each on 16 vCPUs (AMD EPYC).", "r²SCAN+rVV10 single point on a slab in our DFT code, with a search for lower electronic states, 2 runs (84 to 87 atoms): 82 to 91 s each on 16 vCPUs (AMD EPYC).", "optB88-vdW single point on a slab in our DFT code, with a search for lower electronic states, 2 runs (84 to 87 atoms): 29 to 30 s each on 16 vCPUs (AMD EPYC).", "RPBE single point on a slab in our DFT code, with a search for lower electronic states, 2 runs (84 to 87 atoms): 19 to 30 s each on 16 vCPUs (AMD EPYC).", "searches for saddles and their ends with a learned potential, and not DFT (87 atoms): 16 s on one shared H100.", "rev-vdW-DF2 force constants of an adsorbate by finite differences in our DFT code (87 atoms): 234 s on 16 vCPUs (AMD EPYC)."]}